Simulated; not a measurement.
{"formula": "NiPo", "space_group": "P6_3/mmc", "property": "electron–phonon coupling and superconductivity", "method": {"name": "Harmonic phonons and their coupling to the electrons by linear response in r²SCAN, without spin–orbit coupling, and then the isotropic Eliashberg equations, with an assumed μ* of 0.13, the conventional value (arXiv:cond-mat/9604124), which we take at the phonons' root mean square energy", "program": "dft", "known_error": "In our tests on 39 superconductors it gave 0.3 to 5.5 times the measured transition temperature, and typically 1.3 times, on 20 its λ was typically 1.5 times the value inferred from experiment, and a few metals that hardly superconduct, or don't, got transitions of up to 12 K."}, "notes": ["The mesh of phonons stands for a supercell 13 Å wide. The electrons' smearing of 0.4 eV, with which the phonons were calculated, can hide a weak charge-density wave. For the sums over the Fermi surface, the phonons and their coupling were interpolated onto a much denser mesh.", "Spin fluctuations are left out, and if they are strong here they would lower the transition, or remove it. Spin–orbit coupling is left out, which may matter with Po.", "In our test, V and two compounds of Ni got three to five times their measured transitions, and other crystals that are rich in V, Cr or Ni may too.", "Our own script gets the gap at 0 K, which is Δ and not 2Δ, from the isotropic transition by Mitrović's fit, the coherence length from that gap, and the penetration depth from λ and the plasma energy, as means over directions for a crystal without defects.", "The remaining notes are on the crystal's structure and ground state.", "Nearly all the compounds of Po from which the hull is built are copies of like elements' compounds, so a missing competing phase is likelier than usual."], "caution": "Some of these results are doubtful; see the notes after them.", "values": {"electron_phonon_coupling_lambda": 0.44, "lambda_by_the_element_that_moves": {"Ni": 0.19, "Po": 0.25}, "three_lowest_branches_share_of_lambda_percent": 32, "most_strongly_coupled_share_of_the_zone_that_gives_half_of_lambda_percent": 47, "superconducting_temperature_K": 0.4, "superconducting_temperature_at_other_mu_star_K": {"0.10": 0.82, "0.16": 0.16}, "superconducting_temperature_anisotropic_K": 0.45, "superconducting_temperature_by_mcmillans_formula_K": 0.46, "superconducting_temperature_by_allen_and_dynes_formula_K": 0.47, "superconducting_gap_meV": 0.061, "london_penetration_depth_nm": 38, "coherence_length_nm": 1600, "sommerfeld_coefficient_with_phonon_enhancement_mJ_per_K2_per_mol_of_formula_units": 4.4, "states_of_both_spins_at_fermi_level_per_eV_per_atom": 0.65, "plasma_energy_eV": 6.3, "root_mean_square_fermi_speed_1e6_m_per_s": 0.69, "coupling_weighted_logarithmic_mean_phonon_energy_meV": 11, "coupling_weighted_root_mean_square_phonon_energy_meV": 13, "lambda_times_mean_square_phonon_energy_meV2": 72, "phonon_energy_below_which_half_of_lambda_lies_meV": 12, "highest_phonon_energy_meV": 22}, "structure": {"cell": {"a": 4.171, "c": 5.358}, "sites": [["Ni", "2a", 0, 0, 0], ["Po", "2c", "1/3", "2/3", 0.25]], "relaxed_in": "r²SCAN", "starting_structure": "a calculated one from the Materials Cloud three-dimensional crystals database, as copied in the data set Massive Atomic Diversity"}, "ground_state": {"method": "r²SCAN", "program": "dft", "energy_above_hull_meV_per_atom": 102, "magnetic_order": "none"}, "notes_on_the_results": {"notes": ["The anisotropic transition temperature is from equations that let the gap vary over the Fermi surface, and follow the density of states away from the Fermi level. At a quarter of that temperature, the middle 90% of the states at the Fermi level have gaps of 0.049 to 0.087 meV, a spread of 59% of their mean. With a transition under 1 K, that spread is unsure, and isn't among the values.", "With an eighth of the points on the mesh for the Fermi surface, λ comes out within 1%, and the transition within 0.1 K. The full mesh's density of states is within 3% of the converged one. The phonons' own mesh wasn't refined. The phonons were calculated directly at none of the wavevectors that would double the primitive cell, so an instability there could be missed.", "The remaining notes are on the crystal's structure and ground state.", "Another structure of this formula, one built by analogy with a form of NiTe, in space group R-3m, lies 10 meV per atom below the crystal."]}, "run_times": {"this_property": ["r²SCAN single point (4 atoms, 180 k-points): 5 s on 4 vCPUs (Intel Xeon).", "r²SCAN relaxation (4 atoms, 567 k-points, 4 steps): 28 s on 4 vCPUs (Intel Xeon).", "r²SCAN relaxation (4 atoms, 3,328 k-points, 5 steps): 25 s on 16 vCPUs (Intel Xeon).", "r²SCAN DFPT electron–phonon coupling with its ground state, Boltzmann resistivity and Eliashberg equations (4 atoms, 9×9×9 k-mesh, 3×3×3 q-mesh, 20×20×20 fine k- and q-mesh): 6.6 min on 60 vCPUs (Intel Xeon).", "Together these used 6.7 vCPU-hours."]}}